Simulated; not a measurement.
{"material": "amorphous Si₈₃Ca₁₇ oxide", "nominal_atomic_percent": {"Ca": 6.01, "O": 64.66, "Si": 29.33}, "how_its_cells_were_made": "The learned potential PET-MAD-S 1.6 cooled 6 melts of about 99 atoms (starting temperature 3900 to 4400 K) at 85 to 97 K/ps, with its pressure corrected to DFT's, to 45% of their starting temperature, and then to 300 K in a few ps. VASP, in r²SCAN+rVV10 without spin, then relaxed each glass's atoms and volume at 0 K. Springs kept the hot anions from pairing. So fast a quench leaves more disorder than a real glass has, and the composition may really crystallise or unmix.", "cell": "Number 6 of 6. One cell's values scatter about the glass's.", "atoms_in_the_cell": {"Ca": 6, "O": 64, "Si": 29}, "structure": {"method": "A learned potential's quench, last relaxed in r²SCAN+rVV10 by our DFT code.", "cubic_cell_side_angstrom": 11.37, "positions_angstrom": {"Ca": [[2.39, 7.33, 9.13], [9.91, 11.36, 1.42], [6.94, 1.01, 3.12], [5.57, 6.07, 9.28], [3.27, 5.4, 0.41], [1.37, 9.54, 7.12]], "O": [[5.49, 5.94, 0.21], [8.42, 9.25, 7.41], [10.32, 5.72, 10.72], [1.47, 6.5, 10.96], [10.78, 8.25, 11.25], [7.35, 4.09, 1.03], [2.56, 1.05, 4.88], [0.75, 9.07, 9.17], [5.86, 1.99, 1.24], [8.4, 1.63, 1.41], [2.8, 0.18, 7.37], [5.33, 3.58, 9.46], [2.01, 9.81, 2.87], [7.37, 8.07, 3.69], [5.02, 10.45, 10.39], [0.63, 9.84, 5.2], [9.57, 6.8, 3.62], [2.76, 2.37, 9.15], [4.47, 9.1, 2.96], [3.99, 3.42, 7.31], [10.08, 11.26, 6.99], [0.18, 1.65, 5.73], [9.08, 7.34, 8.97], [7.69, 5.68, 10.36], [11.37, 10.81, 11.27], [6.27, 10.27, 4.38], [7.71, 2.71, 4.08], [7.35, 5.42, 3.96], [1.3, 2.8, 3.61], [8.61, 4.32, 5.99], [2.46, 4.94, 2.71], [3.19, 9.48, 0.55], [4.56, 8.08, 9.21], [4.53, 5.83, 6.62], [8.8, 10.02, 5.0], [5.01, 0.87, 6.14], [11.21, 6.51, 1.66], [2.57, 11.25, 9.92], [3.74, 0.64, 0.82], [0.83, 6.89, 3.92], [3.42, 3.94, 4.9], [9.55, 9.85, 9.69], [7.43, 2.32, 10.44], [5.92, 1.2, 8.59], [9.4, 4.86, 8.46], [7.51, 0.25, 6.69], [3.79, 2.56, 2.69], [8.12, 10.46, 2.55], [5.09, 8.12, 5.49], [5.99, 3.94, 5.6], [0.31, 0.3, 3.39], [5.53, 10.17, 7.8], [7.02, 8.89, 9.59], [3.37, 5.14, 9.33], [2.73, 7.77, 6.91], [2.73, 7.38, 2.06], [7.78, 6.56, 1.59], [7.43, 3.24, 7.99], [3.3, 6.65, 4.52], [3.71, 10.21, 5.25], [3.65, 3.27, 0.18], [10.92, 9.0, 2.9], [0.62, 1.02, 8.32], [9.92, 2.5, 7.54]], "Si": [[2.28, 6.46, 3.34], [7.73, 9.63, 3.83], [8.72, 10.54, 6.51], [8.01, 6.66, 3.2], [7.44, 4.04, 4.85], [9.15, 5.89, 9.65], [0.61, 10.02, 3.66], [4.21, 2.18, 1.14], [3.52, 0.29, 5.91], [8.53, 8.86, 8.97], [3.61, 10.83, 11.1], [10.93, 7.35, 3.0], [11.08, 9.57, 10.32], [11.35, 6.77, 0.07], [6.01, 0.26, 7.29], [6.55, 2.57, 9.14], [2.19, 0.92, 8.74], [1.04, 1.4, 4.39], [7.33, 2.52, 0.68], [10.88, 1.28, 7.15], [3.76, 3.64, 8.92], [3.85, 7.16, 5.96], [8.87, 3.72, 7.45], [3.11, 8.98, 2.08], [2.76, 3.51, 3.49], [4.51, 4.28, 6.06], [4.9, 9.38, 4.5], [7.01, 5.59, 0.53], [5.49, 9.38, 9.25]]}}, "density": {"method": "The volume that VASP's r²SCAN+rVV10 gave after the learned potential's quench.", "known_error": "It was 4% from the measured density (root mean square) in 45 oxide glasses and dense films.", "g_per_cm3": 2.35}, "thermal_conductivity": {"method": "Calculated by the harmonic theory of Allen and Feldman, in r²SCAN+rVV10 without spin, by our plane-wave PAW DFT code. That relaxed the cell's atoms again at its volume, to 0.003 eV/Å, and found its force constants by perturbation theory, at 500 eV and Γ. They were interpolated to 4×4×4 wavevectors, with the long-ranged forces of the Born charges. A mode's diffusivity sums its couplings to the others by the heat flux, and we gave that sum's delta function a Gaussian's standard deviation of 1.4 meV, which is four spacings of the lower half of the modes. The modes have Bose–Einstein statistics, and the structure is frozen at every temperature. Anharmonicity, the long free paths of sound waves, any electrons' heat and a film's interfaces are left out.", "known_error": "It usually reads low, and it failed its check on films. For about 55 bulk oxide glasses at room temperature, it gave a median 0.8 of the measured value, and 0.65 to 1.1 for eight in ten. About a quarter of those were measured as diffusivities, which we multiplied by our own heat capacities. For 19 oxide and nitride films the median was 0.8 too, but that range was 0.5 to 1.6, and it predicted the changes between one laboratory's films no better than assuming none. In–Zn and In–Ga–Zn oxides read 0.45 to 0.75, and no oxide of Hf or Zr could be checked. Other temperatures are nearly unchecked, and the cold values can be much lower still, as Si₃N₄'s was at 100 K.", "at_300_k_w_per_m_k": 0.896, "along_x_y_and_z_at_300_k_w_per_m_k": [0.873, 0.934, 0.882], "by_temperature_w_per_m_k": {"100 K": 0.466, "150 K": 0.635, "200 K": 0.751, "250 K": 0.834, "300 K": 0.896, "400 K": 0.982, "500 K": 1.04, "600 K": 1.07}}, "dielectric_response": {"method": "Perturbation theory in r²SCAN+rVV10 by our DFT code, on a shifted 2×2×2 mesh, with the ions' part from the harmonic modes at Γ. One soft mode can dominate that part in a cell.", "known_error": "These weren't themselves checked against measurements. In 356 oxide cells both constants were a median 2% above those of a method in VASP, whose static constant erred by about 25% against measured oxides. That one was 1.6 to 1.8 times too high for five of nine films with much La or Zr, and only 0.4 to 0.6 of the four highest measured constants, those of Nb₂O₅, SrTa₂O₆, LaLuO₃ and a bismuth borate.", "electronic_dielectric_constant": 2.27, "static_dielectric_constant": 4.96, "mean_born_charges_e": {"Ca": 2.3, "O": -1.68, "Si": 3.22}}, "run_times": ["r²SCAN+rVV10 relaxation, perturbation theory with a field and Allen–Feldman sums in our DFT code (99 atoms): 423 s on 16 vCPUs (AMD EPYC)."]}